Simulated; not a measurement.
{"formula": "CaSn2Bi2", "space_group": "R-3m", "property": "plasma frequency and Fermi velocity", "method": {"name": "r²SCAN+rVV10", "program": "The DFT code and BoltzTraP2 26.3.1", "known_error": "In our tests on 28 metals, its plasma frequencies missed the measured ones by 13% in the median and were mostly too high, most of all in the magnets Fe and FeSn, at 1.7 and 2.6 times the measured."}, "notes": ["BoltzTraP2 interpolated the bands from 2891 irreducible k-points. The sums over the Fermi surface are at 300 K, without spin–orbit coupling. The plasma frequency is Drude's, unscreened. All electrons are taken to have one mean free path λ, which isn't calculated. Correlations that make electrons heavier are left out."], "caution": "Some of these results are doubtful; see the notes after them.", "structure": {"cell": {"a": 4.515, "c": 27.139}, "sites": [["Ca", "3a", 0, 0, 0], ["Sn", "6c", 0, 0, 0.2039], ["Bi", "6c", 0, 0, 0.4058]], "relaxed_in": "r²SCAN+rVV10", "starting_structure": "a calculated one from the Alexandria database"}, "values": {"plasma_frequency_eV": 1.2, "rms_fermi_velocity_1e5_m_per_s": 5.11, "resistivity_times_mean_free_path_1e-16_ohm_m2": 185, "lowest_plasma_frequency_eV": 0.88, "highest_plasma_frequency_eV": 1.33, "resistivity_times_mean_free_path_along_best_axis_1e-16_ohm_m2": 160, "resistivity_times_mean_free_path_along_worst_axis_1e-16_ohm_m2": 271}, "ground_state": {"method": "r²SCAN+rVV10", "program": "dft", "energy_above_hull_meV_per_atom": 56, "magnetic_order": "none"}, "notes_on_the_results": {"notes": ["The plasma frequency is 1.33 eV in the ab plane and 0.88 along c, with a root mean square of 1.20. On their own k-mesh, these sums have 0.067 states per eV and atom at the Fermi level.", "The resistivity times λ is 160 × 10⁻¹⁶ Ω m² in the ab plane and 271 along c, with a harmonic mean of 185.", "In this method it has few carriers, whose number rests on a slight overlap of the bands, so these figures are only rough."]}, "run_times": {"this_property": ["r²SCAN+rVV10 single point with band energies, 2 runs (5 atoms, 338 k-points): 20 s (bands at 58 k-points) and 29 s (bands at 144 k-points) on 4 vCPUs (Intel Xeon).", "r²SCAN+rVV10 single point with band energies, 7 runs (5 atoms, 338 k-points): from 11 s (bands at 320 k-points) to 80 s (bands at 2,891 k-points) on 16 vCPUs (Intel Xeon), summing to 2.8 min.", "BoltzTraP2, band interpolation and Boltzmann transport, 5 runs (5 atoms, 4 bands): from 4 s (58 irreducible k-points) to 69 s (2,891 irreducible k-points) on 4 vCPUs (Intel Xeon), summing to 93 s.", "Together these used 54 vCPU-minutes."]}}